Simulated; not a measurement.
{"material": "amorphous Al₃₉Hf₃₇Mg₂₄ oxide", "nominal_atomic_percent": {"Al": 15.2, "Hf": 14.42, "Mg": 9.36, "O": 61.01}, "how_its_cells_were_made": "The learned potential PET-MAD-S 1.6 cooled 6 melts of about 103 atoms (starting temperature 4100 to 4300 K) at 90 to 95 K/ps, with its pressure corrected to DFT's, to 45% of their starting temperature, and then to 300 K in a few ps. VASP, in r²SCAN+rVV10 without spin, then relaxed each glass's atoms and volume at 0 K. Springs kept the hot anions from pairing. So fast a quench leaves more disorder than a real glass has, and the composition may really crystallise or unmix.", "cell": "Number 5 of 6. One cell's values scatter about the glass's.", "atoms_in_the_cell": {"Al": 16, "Hf": 15, "Mg": 10, "O": 64}, "structure": {"method": "A learned potential's quench, last relaxed in r²SCAN+rVV10 by our DFT code.", "cubic_cell_side_angstrom": 10.52, "positions_angstrom": {"Al": [[3.86, 2.84, 9.2], [5.12, 7.81, 0.88], [4.63, 5.79, 9.64], [7.94, 0.24, 3.84], [5.98, 5.23, 2.27], [8.99, 1.74, 1.34], [5.03, 0.81, 4.87], [10.34, 6.54, 6.12], [0.07, 6.52, 3.41], [8.0, 7.94, 2.34], [7.55, 5.67, 4.73], [7.99, 4.45, 7.15], [5.39, 0.35, 7.43], [4.74, 10.38, 9.99], [7.73, 6.84, 9.93], [1.33, 4.01, 9.46]], "Hf": [[8.2, 1.45, 6.71], [0.02, 9.75, 4.6], [10.35, 8.99, 1.14], [3.01, 9.05, 7.0], [4.06, 2.6, 1.99], [2.86, 10.13, 1.93], [2.64, 5.75, 7.41], [2.76, 5.0, 4.32], [2.29, 5.86, 1.14], [8.16, 9.86, 9.41], [1.95, 2.01, 6.4], [0.58, 0.53, 9.28], [0.3, 7.18, 9.06], [7.07, 3.85, 9.94], [10.1, 3.01, 4.41]], "Mg": [[1.28, 2.66, 1.38], [5.7, 8.41, 4.25], [5.82, 7.88, 8.03], [5.19, 3.3, 5.66], [2.5, 8.13, 4.21], [5.12, 6.14, 5.98], [9.33, 5.13, 1.21], [6.94, 2.77, 3.1], [8.14, 8.33, 6.57], [6.19, 10.38, 1.8]], "O": [[3.01, 2.87, 0.2], [6.46, 10.29, 10.36], [0.59, 2.42, 9.8], [1.72, 9.39, 5.52], [0.74, 5.26, 8.28], [10.12, 4.85, 3.54], [9.43, 6.27, 10.07], [1.08, 9.33, 2.86], [4.57, 6.27, 7.93], [4.58, 10.02, 6.02], [8.77, 5.78, 6.05], [7.49, 7.19, 3.85], [3.64, 1.77, 5.68], [2.5, 1.44, 2.61], [9.23, 3.28, 6.36], [8.57, 3.27, 0.61], [4.41, 6.15, 1.09], [8.97, 9.53, 2.94], [2.75, 4.16, 2.46], [7.08, 10.44, 7.73], [7.52, 5.35, 8.7], [0.82, 4.59, 0.65], [2.52, 3.33, 8.06], [1.95, 0.36, 7.77], [6.23, 10.34, 3.93], [6.09, 1.59, 6.21], [1.45, 10.34, 0.46], [5.83, 7.18, 9.91], [3.45, 7.35, 5.8], [8.3, 8.43, 0.57], [6.58, 4.69, 5.97], [3.77, 4.61, 6.01], [8.64, 10.05, 5.47], [7.59, 1.16, 2.21], [6.22, 8.37, 2.09], [1.86, 6.55, 3.14], [5.14, 2.3, 3.77], [8.26, 1.88, 4.53], [10.22, 2.19, 2.52], [10.32, 7.65, 4.71], [4.79, 5.58, 3.72], [5.79, 3.59, 1.47], [3.96, 9.03, 0.45], [0.34, 1.18, 5.33], [4.59, 9.43, 8.4], [7.75, 8.09, 8.56], [6.32, 7.68, 6.11], [1.37, 5.81, 5.76], [5.1, 4.07, 9.41], [7.54, 2.89, 8.2], [9.43, 0.63, 8.14], [9.65, 7.11, 2.11], [2.15, 7.63, 8.14], [10.27, 9.08, 9.55], [3.87, 9.09, 3.3], [9.43, 0.38, 0.35], [2.83, 5.43, 9.68], [7.33, 4.61, 3.35], [1.26, 7.48, 0.53], [4.53, 0.79, 1.14], [7.23, 5.69, 0.88], [4.65, 1.32, 8.82], [10.03, 7.75, 7.3], [1.53, 3.39, 4.92]]}}, "density": {"method": "The volume that VASP's r²SCAN+rVV10 gave after the learned potential's quench.", "known_error": "It was 4% from the measured density (root mean square) in 45 oxide glasses and dense films.", "g_per_cm3": 6.24}, "thermal_conductivity": {"method": "Calculated by the harmonic theory of Allen and Feldman, in r²SCAN+rVV10 without spin, by our plane-wave PAW DFT code. That relaxed the cell's atoms again at its volume, to 0.003 eV/Å, and found its force constants by perturbation theory, at 500 eV and Γ. They were interpolated to 4×4×4 wavevectors, with the long-ranged forces of the Born charges. A mode's diffusivity sums its couplings to the others by the heat flux, and we gave that sum's delta function a Gaussian's standard deviation of 1.3 meV, which is four spacings of the lower half of the modes. The modes have Bose–Einstein statistics, and the structure is frozen at every temperature. Anharmonicity, the long free paths of sound waves, any electrons' heat and a film's interfaces are left out.", "known_error": "It usually reads low, and it failed its check on films. For about 55 bulk oxide glasses at room temperature, it gave a median 0.8 of the measured value, and 0.65 to 1.1 for eight in ten. About a quarter of those were measured as diffusivities, which we multiplied by our own heat capacities. For 19 oxide and nitride films the median was 0.8 too, but that range was 0.5 to 1.6, and it predicted the changes between one laboratory's films no better than assuming none. In–Zn and In–Ga–Zn oxides read 0.45 to 0.75, and no oxide of Hf or Zr could be checked. Other temperatures are nearly unchecked, and the cold values can be much lower still, as Si₃N₄'s was at 100 K.", "at_300_k_w_per_m_k": 1.06, "along_x_y_and_z_at_300_k_w_per_m_k": [1.0, 1.12, 1.07], "by_temperature_w_per_m_k": {"100 K": 0.439, "150 K": 0.665, "200 K": 0.841, "250 K": 0.97, "300 K": 1.06, "400 K": 1.18, "500 K": 1.25, "600 K": 1.29}}, "dielectric_response": {"method": "Perturbation theory in r²SCAN+rVV10 by our DFT code, on a shifted 2×2×2 mesh, with the ions' part from the harmonic modes at Γ. One soft mode can dominate that part in a cell.", "known_error": "These weren't themselves checked against measurements. In 356 oxide cells both constants were a median 2% above those of a method in VASP, whose static constant erred by about 25% against measured oxides. That one was 1.6 to 1.8 times too high for five of nine films with much La or Zr, and only 0.4 to 0.6 of the four highest measured constants, those of Nb₂O₅, SrTa₂O₆, LaLuO₃ and a bismuth borate.", "electronic_dielectric_constant": 3.59, "static_dielectric_constant": 14.9, "mean_born_charges_e": {"Al": 2.94, "Hf": 4.72, "Mg": 2.14, "O": -2.18}}, "run_times": ["r²SCAN+rVV10 relaxation, perturbation theory with a field and Allen–Feldman sums in our DFT code (105 atoms): 637 s on 16 vCPUs (AMD EPYC)."]}